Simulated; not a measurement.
{"step": "Ir(MeCp)(cod)* + O* → Ir(cyclo[C(CH2)CHCHCHCH])(cod)* + OH*", "abbreviations": {"MeCp": "methylcyclopentadienyl, C6H7", "cod": "1,5-cyclooctadiene, C8H12"}, "face": "Ir(111)", "about": "Part of a network of reactions for the thermal atomic layer deposition of Ir on itself. The slab was cut from the crystal at rev-vdW-DF2's lattice (a = 3.859 Å), and is 11.1 Å thick, with its lowest 67% of atoms held. In rev-vdW-DF2's tests of this slab with Cl, CO and an adatom, a finer k-mesh than the energies' moved an energy of adsorption by up to 0.02 eV (1.0%), a wider cell (where the site was the same) by 0.05 eV (2.3%), and more held layers by 0.06 eV (2.9%), where the percentages are of those energies' mean size.", "method": "Plane-wave PAW DFT in our DFT code. rev-vdW-DF2 made the structures and vibrations, from starts that learned potentials proposed, and r²SCAN+rVV10, optB88-vdW and RPBE are single points on those structures. optB88-vdW is close kin to rev-vdW-DF2, so their agreement shows little, and RPBE has no dispersion, so it binds large fragments too weakly. A star marks what is adsorbed. Each fragment is alone in its cell on a clean face, where a film that grows is crowded and rough. Energies are electronic, with no zero-point energy unless they say so. The slab is Ir150, with its lowest 100 atoms held, in a cell of 1.61 nm² by 32.5 Å, with a dipole correction. Its k-mesh is 2×2 shifted for structures and 3×3 shifted for energies, which are extrapolated from a Gaussian smearing of 0.2 eV. Each energy had a search for lower electronic states. rev-vdW-DF2's also tested for a magnet, and the other methods have spin only where it found one. Wavenumbers are with the slab held still, so by the reduced mass the stretch of a bond to one of its atoms is too low, by up to about half where that atom is much the lighter. Reactants and products are each at their lowest found, and apart, from runs that aren't among those timed here. For a metal complex that any cycle doses, a whole silane, H2, O2, O3 and N2O, that is only among the forms in which it lands from the gas. Atoms count as bonded within 1.22 times the sum of their covalent radii plus 0.1 Å, and hollows of different stacking aren't told apart.", "search": "The learned potential PET-MAD began 18 scans and 40 guesses with the bonds half made, and refined the lowest, which it also tried at 24 other places. Another learned potential climbed from 32 copies of the lowest tops. DFT tried 4 of the lowest paths, and a lower one may exist. Moves between sites and conformers are taken to be faster than the step. One calculator jumped between all these structures, which is the likely cause of any warning on its trajectory's energy.", "known_errors": ["Against 15 barriers of small molecules on Ru, Rh, Ir and NiAl, derived from measurements (three are those of functionals that match molecular beams, one of them RPBE), the mean absolute error was 0.41 eV (46% of the mean size) in rev-vdW-DF2, 0.50 (55%) in r²SCAN+rVV10, 0.35 (39%) in optB88-vdW and 0.16 (18%) in RPBE. On average rev-vdW-DF2 put the 7 from the gas 0.56 eV (77%) too low, the 5 splittings on the surface 0.29 eV (31%) too low and the 3 recombinations 0.28 eV (22%) too high. In rev-vdW-DF2, 29 differences between them of over 0.2 eV (0.87 on average) were 58% off, and 86% had the right sign. So rev-vdW-DF2 missed our pass mark (0.2 eV and 25%, with differences under 50% off and 85% right in sign). RPBE met it. Trends between faces are barely tested. No measured case had a halogen, a precursor or a large ligand, or was on Mo or a silicide.", "In all 26 whole reactions that were checked against tabulated enthalpies (of metal halides, carbonyls and RuO₄), all four methods put the way from the gaseous precursor to the film too far uphill, by a mean 1.6 to 1.9 eV a molecule (47% to 57% of the mean size). Their spread doesn't show this error, and how it's shared among the steps is unknown.", "A random 162 steps were searched again on PET-MAD alone, about three times as hard and from another seed. In rev-vdW-DF2 its top was over 0.1 eV lower (about 14% of a typical barrier) in 24, and that much higher in 11. Only 10 of the lower ones were converged saddles that lead to the products, and those were at most 0.5 eV lower.", "As a test of the program alone, VASP made r²SCAN+rVV10 single points on the same structures for 1099 steps of smaller fragments without spin. Its barriers differed from our DFT code's by a mean 0.004 eV (0.6% of their mean size), and by at most 0.03."], "outcome": "The top is a saddle that was converged on DFT's forces, with a negative curvature along its mode. DFT relaxations from its two sides gave the structures before and after it. Those could stop at 0.05 eV/Å, so either may be a shelf and no true minimum.", "top_above_the_reactants_eV": {"rev-vdW-DF2": 1.14, "r²SCAN+rVV10": 1.12, "optB88-vdW": 1.22, "RPBE": 1.45, "range": "0.33 eV, 27% of their mean size (0.10 eV without RPBE)"}, "reaction_energy_eV": {"rev-vdW-DF2": -2.59, "r²SCAN+rVV10": -2.92, "optB88-vdW": -2.42, "RPBE": -1.27, "range": "1.65 eV, 72% of their mean size (0.50 eV without RPBE)", "signs": "agree"}, "rates": {"about": "By transition-state theory, at kT/h over the highest in free energy of the top and the two sides, with no tunnelling, diffusion or count of equivalent paths. Where two fragments meet, a constant is per site, and is to be multiplied by both coverages. The adsorbate's atoms vibrate harmonically on a rigid slab, with imaginary modes and those under 50 cm⁻¹ raised to that, which understates the entropy of what is loosely bound.", "°C": [200, 300, 400], "forward": {"rev-vdW-DF2_zero_point_change_to_the_top_eV": -0.14, "rev-vdW-DF2_prefactor_over_the_top_at_300_°C_per_s": "1.9e+12", "log10_rate_constant_per_s": {"rev-vdW-DF2": [1.6, 3.5, 4.8], "r²SCAN+rVV10": [1.8, 3.7, 5.0], "optB88-vdW": [0.8, 2.8, 4.3], "RPBE": [-1.7, 0.8, 2.5], "range": [3.5, 2.9, 2.5], "range_without_RPBE": [1.0, 0.9, 0.7]}}, "backward": {"rev-vdW-DF2_zero_point_change_to_the_top_eV": -0.22, "rev-vdW-DF2_prefactor_over_the_top_at_300_°C_per_s": "5.1e+13", "log10_rate_constant_per_s": {"rev-vdW-DF2": [-23.6, -17.1, -12.4], "r²SCAN+rVV10": [-27.1, -19.9, -14.8], "optB88-vdW": [-22.8, -16.3, -11.8], "RPBE": [-12.9, -8.2, -4.9], "range": [14.2, 11.7, 9.9], "range_without_RPBE": [4.3, 3.6, 3.0]}}}, "in_rev-vdW-DF2": {"apart": {"Ir(MeCp)(cod)*": "C to 1 Ir", "O*": "O to 3 Ir", "Ir(cyclo[C(CH2)CHCHCHCH])(cod)*": "Ir to 3 Ir; C to 1 Ir (×4)", "OH*": "O to 2 Ir"}, "along_the_path": {"before": {"eV_against_the_top_on_the_structures_mesh": -1.12, "parting_C2–H3_Å": 1.1, "forming_H3–O35_Å": 2.22, "bonded": "C to 1 Ir; O to 3 Ir"}, "top": {"eV_against_the_top_on_the_structures_mesh": 0.0, "parting_C2–H3_Å": 1.34, "forming_H3–O35_Å": 1.29, "bonded": "C to 1 Ir (×2); O to 2 Ir"}, "after": {"eV_against_the_top_on_the_structures_mesh": -0.92, "parting_C2–H3_Å": 2.23, "forming_H3–O35_Å": 0.98, "bonded": "C to 1 Ir (×2); O to 2 Ir"}}, "at_the_top": {"bonds_to_the_slab_Å": {"C2–Ir(s)": [2.43], "C7–Ir(s)": [2.12], "O35–Ir(s)": [2.07, 2.07]}, "own_bonds_Å": {"C2–H3": 1.34, "Ir1–C6": 2.25, "C2–C6": 1.47, "Ir1–C7": 2.28, "C6–C7": 1.49, "C7–H8": 1.21, "Ir1–C9": 2.21, "C7–C9": 1.48, "Ir1–C11": 2.31, "C9–C11": 1.42, "Ir1–C13": 2.32, "C6–C13": 1.43, "C11–C13": 1.43, "Ir1–C15": 2.13, "Ir1–C17": 2.14, "C15–C17": 1.44, "C17–C19": 1.53, "C19–C22": 1.54, "Ir1–C25": 2.14, "C22–C25": 1.51, "Ir1–C27": 2.14, "C25–C27": 1.43, "C27–C29": 1.52, "C15–C32": 1.51, "C29–C32": 1.54}, "bader_charge_e": -0.36, "bader_charges_e": {"Ir1": 0.54, "C2": -0.26, "C6": -0.08, "C7": -0.19, "C9": -0.11, "C11": -0.06, "C13": -0.07, "C15": -0.09, "C17": -0.09, "C19": 0.05, "C22": 0.06, "C25": -0.08, "C27": -0.09, "C29": 0.05, "C32": 0.04, "O35": -0.86}, "work_function_eV": {"clean": 5.75, "with_it": 4.24}, "d_band_centre_of_the_bonded_atoms_when_clean_eV": -2.13, "largest_move_of_a_slab_atom_Å": 0.11, "wavenumbers_cm-1": "1364i 21 32 45 54 69 84 138 164 170 181 209 216 248 255 285 296 309 328 346 391 398 411 468 480 488 498 516 546 563 592 595 649 681 688 692 776 796 802 805 823 828 837 863 886 889 895 906 936 959 963 977 994 995 998 1006 1027 1051 1058 1076 1103 1143 1154 1165 1191 1193 1217 1225 1237 1256 1278 1284 1300 1308 1313 1342 1343 1360 1379 1388 1394 1410 1420 1432 1438 1448 1463 1948 2748 2833 2904 2913 2941 2953 2955 2969 2973 2989 2995 2996 3012 3024 3103 3127 3145", "structure_Å": "Ir1 0.00 0.00 4.08; C2 -2.59 -1.31 2.47; H3 -3.71 -0.81 1.94; H4 -3.16 -1.92 3.20; H5 -1.82 -2.01 2.07; C6 -1.98 -0.09 3.01; C7 -1.07 0.78 2.22; H8 -0.06 0.13 2.04; C9 -0.71 1.88 3.15; H10 -0.04 2.69 2.90; C11 -1.48 1.76 4.33; H12 -1.48 2.45 5.17; C13 -2.25 0.55 4.25; H14 -2.92 0.17 5.02; C15 2.11 0.29 4.08; H16 2.37 1.19 3.50; C17 1.61 0.50 5.41; H18 1.49 1.54 5.73; C19 1.84 -0.50 6.53; H20 1.99 0.04 7.48; H21 2.78 -1.04 6.35; C22 0.67 -1.48 6.67; H23 -0.07 -1.06 7.38; H24 1.00 -2.44 7.11; C25 -0.04 -1.72 5.35; H26 -1.07 -2.08 5.45; C27 0.63 -2.05 4.13; H28 0.05 -2.61 3.39; C29 2.14 -2.25 4.03; H30 2.52 -2.66 4.98; H31 2.35 -3.02 3.27; C32 2.86 -0.95 3.65; H33 3.90 -0.93 4.03; H34 2.96 -0.91 2.55; O35 -4.79 -0.19 1.58; Ir(s) -2.52 -1.51 0.06; Ir(s) -1.16 0.91 0.10; Ir(s) -5.28 -1.48 0.05; Ir(s) -3.93 0.90 0.04"}}, "notes": ["Ir(MeCp)(cod)* is taken as it lands from the gas, with no full bond from its Ir to the slab. A form with one may be much lower, and may be the one in which it lands on another face.", "Whatever has over nine atoms other than H is in a wider cell than the rest. Each energy is taken against its own cell's clean slab."], "doubts": ["Some of these results are doubtful; see the notes after them."], "notes_on_the_results": {"doubts": ["Ir(cyclo[C(CH2)CHCHCHCH])(cod)* has a ring that lies on the slab, and holds its Ir by only one carbon, so it's well on the way to splitting."]}, "run_times": ["a search for a fragment's poses with the learned potential PET-MAD (184 atoms): 1,918 s on 16 vCPUs (AMD EPYC).", "a search for a step's saddles with the learned potential PET-MAD (185 atoms): 4,656 s on 16 vCPUs (AMD EPYC).", "rev-vdW-DF2 search for a saddle and its ends in our DFT code, with the learned potential PET-MAD choosing the steps, 2 runs (185 atoms): 2,885 to 7,157 s each on 16 vCPUs (AMD EPYC).", "rev-vdW-DF2 relaxation of a slab in our DFT code (150 atoms): 177 s on 16 vCPUs (AMD EPYC).", "a run of our DFT code that needed more memory, 2 runs (150 to 185 atoms): 257 to 447 s each on 16 vCPUs (AMD EPYC).", "rev-vdW-DF2 single point on a slab in our DFT code, with a search for lower electronic states, 2 runs (150 to 185 atoms): 979 to 1,386 s each on 32 vCPUs (AMD EPYC, Intel Xeon).", "r²SCAN+rVV10 single point on a slab in our DFT code, with a search for lower electronic states, 2 runs (150 to 185 atoms): 796 to 1,039 s each on 16 vCPUs (AMD EPYC).", "optB88-vdW single point on a slab in our DFT code, with a search for lower electronic states, 2 runs (150 to 185 atoms): 234 to 505 s each on 16 vCPUs (AMD EPYC).", "RPBE single point on a slab in our DFT code, with a search for lower electronic states, 2 runs (150 to 185 atoms): 158 to 329 s each on 16 vCPUs (AMD EPYC).", "rev-vdW-DF2 single point on a slab in our DFT code, with a search for lower electronic states (150 atoms): 92 s on 16 vCPUs (AMD EPYC).", "searches for saddles and their ends with a learned potential, and not DFT (185 atoms): 30 s on one shared H100.", "rev-vdW-DF2 force constants of an adsorbate by finite differences in our DFT code, 6 runs (185 atoms): 2,838 to 3,714 s each on 16 vCPUs (AMD EPYC)."]}